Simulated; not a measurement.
{"formula": "Sr3Ga2P4", "space_group": "C2/c", "property": "lattice thermal conductivity", "of": {"temperature_K": 300}, "method": {"name": "the phonons' Boltzmann equation with three-phonon, four-phonon and isotope scattering, and wave-like tunnelling between branches, on forces from r²SCAN", "program": "The DFT code, phono3py 4.13 and FourPhonon 1.3, with our own scripts for the force constants", "known_error": "In our test of r²SCAN near 300 K on 44 crystals that are bonded in three dimensions, it lay typically 13% above single crystals' measured values and 50% above polycrystals', and one in ten was off by a factor of 2."}, "notes": ["The crystal is taken as perfectly ordered, and any mixing of its elements on one kind of site, as in a solid solution, would usually lower the conductivity, and greatly if their masses differ widely.", "The conductivity is a mean over directions, for the perfect lattice as it is at 0 K, whether or not that survives to this temperature.", "The force constants were fitted to the forces in 78 randomly displaced supercells, with Born charges found by perturbation theory with r²SCAN.", "The strongest bonds set the cubic forces' share, which says little of a loosely held atom.", "The carriers' medians are weighted by the heat that each mode carries, and that of the free path needn't be the product of the other two. These medians follow whichever modes still carry the heat, so more scattering can raise them.", "Branches are counted from the lowest at each wavevector.", "The phonons' mesh has 350 wavevectors, and a listed mode's share of the heat is that of all its equivalent wavevectors together. The modes nearest Γ also stand for the longer waves that the mesh misses, so their shares, and those of the lowest frequencies, depend on the mesh.", "Tunnelling between branches is in the conductivity, and is left out of the shares of the heat and of the medians.", "The grains' walls are taken to scatter every phonon. The values by axis within one grain have the bulk crystal's tunnelling.", "An element's sites are numbered in the order in which the structure lists them.", "Wavevectors q are in the reciprocal axes of the conventional cell.", "The remaining notes are on the crystal's structure and ground state.", "The gap in r²SCAN is typically 20 to 30% too narrow, by our tests."], "caution": "The crystal's structure or ground state is in some doubt; see the notes after the results.", "values": {"conductivity_W_per_m_K": 2.3, "conductivity_by_axis_W_per_m_K": {"a": 2.4, "b": 2.4, "c": 2.2}, "principal_conductivities_W_per_m_K": [2.0, 2.4, 2.5], "isotopically_pure_conductivity_W_per_m_K": 2.3, "conductivity_in_100_nm_grains_W_per_m_K": 1.5, "conductivity_by_axis_within_one_100_nm_grain_W_per_m_K": {"a": 1.5, "b": 1.6, "c": 1.5}, "frequency_below_which_heat_is_carried_in_100_nm_grains_cm-1": {"50%": 52, "90%": 137}, "percent_of_heat_by_the_lowest_three_branches_in_100_nm_grains": 59, "lattice_thermal_diffusivity_mm2_per_s": 1.5, "isochoric_heat_capacity_MJ_per_m3_K": 1.54, "heat_carriers": {"median_free_path_nm": 42, "median_speed_km_per_s": 2.7, "median_lifetime_ps": 13, "percent_of_heat_capacity_that_carries_half_the_heat": 0.49}, "frequency_below_which_heat_is_carried_cm-1": {"50%": 42, "90%": 112}, "percent_of_heat_by_frequency_cm-1": {"0 to 20": 17, "20 to 40": 31, "40 to 60": 23, "60 to 80": 9, "80 to 100": 7, "100 to 120": 4, "120 to 140": 2, "140 to 160": 2, "over 160": 4}, "percent_of_heat_by_branch": {"1": 24, "2": 28, "3": 20, "4": 2, "5": 3, "6": 1, "7 to 54": 21}, "modes_that_carry_the_most_heat": [{"branch": 1, "at": "q = (1/5, 0, 0)", "equivalent_wavevectors": 2, "frequency_cm-1": 14, "speed_km_per_s": 3.1, "lifetime_ps": 130, "percent_of_heat": 4.3}, {"branch": 2, "at": "q = (0, 1/5, 0)", "equivalent_wavevectors": 2, "frequency_cm-1": 20, "speed_km_per_s": 3.0, "lifetime_ps": 80, "percent_of_heat": 3.5}, {"branch": 2, "at": "q = (1/5, 0, 0)", "equivalent_wavevectors": 2, "frequency_cm-1": 15, "speed_km_per_s": 2.9, "lifetime_ps": 110, "percent_of_heat": 3.0}, {"branch": 3, "at": "q = (0, 1/5, 1/7)", "equivalent_wavevectors": 4, "frequency_cm-1": 47, "speed_km_per_s": 4.7, "lifetime_ps": 14, "percent_of_heat": 2.6}, {"branch": 3, "at": "q = (1/5, 0, 0)", "equivalent_wavevectors": 2, "frequency_cm-1": 25, "speed_km_per_s": 4.9, "lifetime_ps": 33, "percent_of_heat": 2.6}, {"branch": 1, "at": "q = (0, 0, 1/7)", "equivalent_wavevectors": 2, "frequency_cm-1": 18, "speed_km_per_s": 3.0, "lifetime_ps": 52, "percent_of_heat": 2.6}, {"branch": 1, "at": "q = (1/5, 1/5, 0)", "equivalent_wavevectors": 4, "frequency_cm-1": 22, "speed_km_per_s": 2.7, "lifetime_ps": 43, "percent_of_heat": 2.4}, {"branch": 3, "at": "q = (0, 1/5, 0)", "equivalent_wavevectors": 2, "frequency_cm-1": 36, "speed_km_per_s": 5.3, "lifetime_ps": 16, "percent_of_heat": 2.2}], "heat_capacity_weighted_anharmonic_linewidth_percent_of_frequency": 1.7, "cubic_forces_at_classical_thermal_displacements_percent_of_harmonic": 19, "four_phonon_percent_of_heat_carrying_phonons_scattering": 11, "tunnelling_percent_of_conductivity": 8}, "structure": {"cell": {"a": 13.201, "b": 10.219, "c": 6.661, "beta": 90.41}, "sites": [["Sr", "4e", 0, 0.1003, 0.25], ["Sr", "8f", 0.1235, 0.3712, 0.5393], ["Ga", "8f", 0.2037, 0.1205, 0.9174], ["P", "8f", 0.1194, 0.3231, 0.0224], ["P", "8f", 0.1581, 0.0817, 0.5757]], "relaxed_in": "r²SCAN", "starting_structure": "a calculated one from the Materials Project"}, "ground_state": {"method": "r²SCAN", "program": "dft", "energy_above_hull_meV_per_atom": 0, "magnetic_order": "none"}, "notes_on_the_results": {"notes": ["The direction of the lowest principal value lies 35° from c.", "The conductivity would be 14% higher without four-phonon scattering, and unchanged in the relaxation-time approximation.", "Our own correction for the longest sound waves, which phono3py's mesh samples poorly, gives 16% of the conductivity.", "Tunnelling isn't calculated again for the mean values without four-phonon scattering, with one isotope of each element and in grains, but is held at 0.17 W/(m K).", "By the fitted force constants, the lowest optical mode at Γ is 59 cm⁻¹, moving the atoms mostly along c, with 96% of its kinetic energy on Sr (90% on Sr2); and the lowest mode of the waves that double the cell, at the zone-boundary point q = (1, 0, 0), is 49 cm⁻¹, moving the atoms mostly along c, with 87% of its kinetic energy on Sr (77% on Sr2 and 11% on Sr1).", "A separate calculation of its harmonic spectrum, by frozen waves, found no imaginary mode at its own wavevectors.", "The remaining notes are on the crystal's structure and ground state.", "Learned potentials relaxed some other structures of this formula and put them higher, and DFT didn't calculate them, so one may still be lower."]}, "run_times": {"this_property": ["Drawing of randomly displaced supercells: 2 s on 4 vCPUs (AMD EPYC).", "r²SCAN single point, 82 runs: from 8 s (54 atoms, 4 k-points) to 55 s (90 atoms, 6 k-points) on 16 vCPUs (AMD EPYC), summing to 28 min.", "r²SCAN DFPT permittivity and Born charges with their ground state (18 atoms, 32 k-points, further k-points of its own for the field's response): 2.0 min on 16 vCPUs (AMD EPYC).", "phono3py and FourPhonon, phonon Boltzmann transport with three-phonon scattering and randomly sampled four-phonon processes, after a fit of force constants to given forces (18 atoms, 350 three-phonon q-points): 4.0 min on 16 vCPUs (Intel Xeon).", "Together these used 9.0 vCPU-hours."]}}